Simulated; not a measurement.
{"formula": "CrSnMoO6", "space_group": "P4_2nm", "property": "a calculation that gave no result", "of": {"calculation": "a search for hops in a learned potential", "settings": {"ion": "O", "by": "interstitial"}}, "method": {"name": "a search for hops in a learned potential, for the crystal as relaxed in r²SCAN+U (U = 1 eV on Cr and 2.7 eV on Mo)", "program": "UPET 0.3.1, and the DFT code"}, "notes": ["The remaining notes are on the crystal's structure and ground state.", "The gap in r²SCAN+U may be too narrow, but a U on Mo or W can also open a gap in a crystal that is really a metal.", "r²SCAN+U can choose the wrong magnetic order, or give one to a crystal that really has none."], "caution": "The crystal's structure or ground state is in some doubt; see the notes after the results.", "structure": {"cell": {"a": 4.62, "c": 9.352}, "sites": [["Cr", "2a", 0, 0, 0], ["Sn", "2a", 0, 0, 0.3334], ["Mo", "2a", 0, 0, 0.6665], ["O", "4c", 0.1878, 0.1878, 0.8334], ["O", "4c", 0.1976, 0.1976, 0.5047], ["O", "4c", 0.2024, 0.2024, 0.1626]], "relaxed_in": "r²SCAN+U (U = 1 eV on Cr and 2.7 eV on Mo)", "starting_structure": "a calculated one from the Alexandria database"}, "ground_state": {"method": "r²SCAN+U", "program": "dft", "energy_above_hull_meV_per_atom": 15, "magnetic_order": "ferromagnetic"}, "notes_on_the_results": {"notes": ["No barrier is given for interstitial O, since the learned potential PET-OMat lets the extra O bond to another, as a neutral atom would and an ion wouldn't, so it may have missed the ion's own hops. So DFT had no sound path to calculate. The search ran in the learned potential PET-OMat, in a supercell of 72 atoms that repeats every 9.2 Å, with the crystal's lattice held. The interstitial and its saddles were then relaxed again in a cell of 288 atoms (16.1 Å), whose energies are given. The potential has no notion of charge. The interstitial can rest in several forms. Form A is at (0.16, 0.58, 0.30), with 1 Mo at 2.02 Å, 1 Sn at 2.20 Å and 1 O at 1.49 Å. Form B, which is 0.02 eV higher, is at (0.13, 0.33, 0.22), with 1 Mo at 2.04 Å, 1 Sn at 2.09 Å and 1 O at 1.47 Å. Form C, which is 0.13 eV higher, is at (0.17, 0.55, 0.04), with 1 Mo at 1.94 Å and 1 O at 1.48 Å. Form D, which is 0.02 eV higher, is a pair of O atoms 2.23 Å apart that share one O1 site. Energies are counted from the interstitial's lowest form. The interstitial's lowest hops are one from form D to form D, in which 3 atoms move, but not in step, by 1.66, 1.35 and 0.91 Å, with its saddle at 0.19 eV (0.35 in the smaller cell); one from form D to form D, in which the interstitial only turns in place, 2 atoms moving by 0.93 and 0.93 Å, at 0.19 eV (0.35 in the smaller cell); one from form D to form D, in which 3 atoms move together, by 1.06, 0.91 and 0.91 Å, at 0.22 eV; one from form C to form C, in which 2 atoms move together, by 1.01 and 1.01 Å, at 0.26 eV; one from form A to form A, in which 2 atoms move together, by 0.91 and 0.91 Å, at 0.30 eV. Of 40 candidate hops, 21 were followed to a saddle. The search dropped 7 of the 40 beforehand, for lying over about 5 eV halfway or for sliding to another resting place. As the potential relaxes them, without DFT, the hops that it followed to a saddle cross the crystal along ⟨110⟩ at 0.19 eV, which fails a check and may be far off. That figure doesn't count as a value. Every barrier, place, length and energy here, but the perfect crystal's, comes from structures that the learned potential relaxed and DFT didn't. The potential's own figures are also in doubt, since the top of a hop that may decide the barrier changes from 0.35 to 0.19 eV between supercells of 72 and 288 atoms. Within one search, any second potential only recalculates the energies, with no atom moved, and its figures aren't given here.", "The remaining notes are on the crystal's structure and ground state.", "The gap depends on the magnetic order: on the k-points of the final runs in r²SCAN+U, an order with opposed spins at +1.6 meV per Cr or Mo atom has a gap about 0.4 eV wider than the given order's."]}, "run_times": {"this_calculation": ["The learned potential PET-OMat, relaxations and nudged elastic bands for an interstitial's hops, then single points of the smaller cell in MACE-MPA-0 (73 atoms, at least 21 paths, minima and saddles relaxed again with 289 atoms): 3.1 h on 16 vCPUs (AMD EPYC)."]}}